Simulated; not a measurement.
{"formula": "NiGa2O4", "space_group": "Imma", "property": "infrared spectrum", "method": {"name": "r²SCAN+U (U = 2.4 eV on Ni), from the harmonic vibrations at Γ and the Born charges, with those charges from Berry phases, and with the electronic permittivity in HSE06", "program": "dft", "known_error": "In our tests of r²SCAN on 200 measured infrared and Raman lines of 41 crystals, half of the frequencies were within 1.6% and nine in ten within 7%, soft ones worst, but no intensity was compared with a measurement; none of those tests was on a magnet."}, "notes": ["In our tests HSE06's electronic permittivity was 5% below the measured one in MnO, and 7 to 25% below PBEsol+U's in four oxides.", "By symmetry, the optical modes are 5Ag + 2B1g + 4B2g + 4B3g, seen in Raman spectra alone; 8B1u + 6B2u + 6B3u, seen in infrared spectra alone; and 4Au, seen in neither.", "Only a few kinds of bond are examined in naming a mode's motion, so it may also stretch others.", "The lines are at their harmonic, transverse frequencies. Stability away from Γ wasn't calculated. Intensities are areas, averaged over directions and for a mole of the formula as it's written. A relative one has the largest as 100, and is null where symmetry forbids the line. Brackets give the direction of the field that is absorbed. Only the main shares of the kinetic energy are given.", "The remaining notes are on the crystal's structure and ground state.", "In our tests on oxides of divalent Mn or Ni, the gap in r²SCAN with a U was mostly too narrow, by up to 1.8 eV.", "r²SCAN+U can choose the wrong magnetic order, or give one to a crystal that really has none."], "caution": "Some of these results are doubtful; see the notes after them.", "values": {"infrared_active_lines": 20, "strongest_line_cm-1": 409, "its_intensity_km_per_mol": 843, "total_intensity_km_per_mol": 4197, "highest_polar_longitudinal_frequency_cm-1": 728, "lines": [{"frequency_cm-1": 147, "symmetry": "Au", "relative_intensity": null, "raman_active": false, "kinetic_energy": "Ga 75%, Ni 20%"}, {"frequency_cm-1": 155, "symmetry": "B2u (∥ b)", "relative_intensity": 2, "raman_active": false, "kinetic_energy": "Ga 68%, Ni 23%"}, {"frequency_cm-1": 160, "symmetry": "B3u (∥ a)", "relative_intensity": 3, "raman_active": false, "kinetic_energy": "Ni 66%, Ga 25%"}, {"frequency_cm-1": 183, "symmetry": "B2u (∥ b)", "relative_intensity": 0, "raman_active": false, "kinetic_energy": "Ga 91%"}, {"frequency_cm-1": 191, "symmetry": "B3u (∥ a)", "relative_intensity": 6, "raman_active": false, "kinetic_energy": "Ni 48%, Ga 36%, O 16%"}, {"frequency_cm-1": 192, "symmetry": "B1u (∥ c)", "relative_intensity": 3, "raman_active": false, "kinetic_energy": "Ga 61%, Ni 27%"}, {"frequency_cm-1": 205, "symmetry": "B3g", "relative_intensity": null, "raman_active": true, "kinetic_energy": "Ga 84%, O 16%"}, {"frequency_cm-1": 210, "symmetry": "B2g", "relative_intensity": null, "raman_active": true, "kinetic_energy": "Ga 85%"}, {"frequency_cm-1": 211, "symmetry": "Ag", "relative_intensity": null, "raman_active": true, "kinetic_energy": "Ga 85%, O 15%"}, {"frequency_cm-1": 230, "symmetry": "Au", "relative_intensity": null, "raman_active": false, "kinetic_energy": "Ni 71%, Ga 24%"}, {"frequency_cm-1": 234, "symmetry": "B1u (∥ c)", "relative_intensity": 0, "raman_active": false, "kinetic_energy": "Ni 61%, Ga 38%"}, {"frequency_cm-1": 336, "symmetry": "B1g", "relative_intensity": null, "raman_active": true, "kinetic_energy": "O 100%", "motion": "stretches Ga–O"}, {"frequency_cm-1": 339, "symmetry": "B3u (∥ a)", "relative_intensity": 3, "raman_active": false, "kinetic_energy": "Ga 74%, Ni 23%"}, {"frequency_cm-1": 343, "symmetry": "B2u (∥ b)", "relative_intensity": 14, "raman_active": false, "kinetic_energy": "Ni 49%, Ga 39%"}, {"frequency_cm-1": 344, "symmetry": "B1u (∥ c)", "relative_intensity": 1, "raman_active": false, "kinetic_energy": "Ga 67%, Ni 31%"}, {"frequency_cm-1": 346, "symmetry": "B2g", "relative_intensity": null, "raman_active": true, "kinetic_energy": "O 100%"}, {"frequency_cm-1": 350, "symmetry": "B1g", "relative_intensity": null, "raman_active": true, "kinetic_energy": "O 100%"}, {"frequency_cm-1": 351, "symmetry": "B3g", "relative_intensity": null, "raman_active": true, "kinetic_energy": "O 100%", "motion": "stretches Ga–O"}, {"frequency_cm-1": 364, "symmetry": "Ag", "relative_intensity": null, "raman_active": true, "kinetic_energy": "O 100%"}, {"frequency_cm-1": 371, "symmetry": "B1u (∥ c)", "relative_intensity": 0, "raman_active": false, "kinetic_energy": "Ga 60%, Ni 39%"}, {"frequency_cm-1": 390, "symmetry": "B2u (∥ b)", "relative_intensity": 100, "raman_active": false, "kinetic_energy": "O 68%, Ga 31%", "motion": "stretches Ga–O"}, {"frequency_cm-1": 393, "symmetry": "B3u (∥ a)", "relative_intensity": 92, "raman_active": false, "kinetic_energy": "O 68%, Ni 27%"}, {"frequency_cm-1": 409, "symmetry": "B1u (∥ c)", "relative_intensity": 100, "raman_active": false, "kinetic_energy": "O 72%, Ni 17%"}, {"frequency_cm-1": 420, "symmetry": "Au", "relative_intensity": null, "raman_active": false, "kinetic_energy": "O 90%"}, {"frequency_cm-1": 430, "symmetry": "B3u (∥ a)", "relative_intensity": 8, "raman_active": false, "kinetic_energy": "O 89%"}, {"frequency_cm-1": 462, "symmetry": "B2u (∥ b)", "relative_intensity": 10, "raman_active": false, "kinetic_energy": "O 89%", "motion": "stretches Ga–O"}, {"frequency_cm-1": 470, "symmetry": "B2g", "relative_intensity": null, "raman_active": true, "kinetic_energy": "O 88%", "motion": "stretches Ga–O"}, {"frequency_cm-1": 501, "symmetry": "Ag", "relative_intensity": null, "raman_active": true, "kinetic_energy": "O 89%", "motion": "stretches Ga–O"}, {"frequency_cm-1": 508, "symmetry": "B3g", "relative_intensity": null, "raman_active": true, "kinetic_energy": "O 89%", "motion": "stretches Ga–O"}, {"frequency_cm-1": 520, "symmetry": "Au", "relative_intensity": null, "raman_active": false, "kinetic_energy": "O 99%"}, {"frequency_cm-1": 536, "symmetry": "B1u (∥ c)", "relative_intensity": 0, "raman_active": false, "kinetic_energy": "O 97%"}, {"frequency_cm-1": 557, "symmetry": "B3u (∥ a)", "relative_intensity": 51, "raman_active": false, "kinetic_energy": "O 90%", "motion": "stretches Ga–O"}, {"frequency_cm-1": 582, "symmetry": "B2g", "relative_intensity": null, "raman_active": true, "kinetic_energy": "O 97%", "motion": "stretches Ga–O"}, {"frequency_cm-1": 591, "symmetry": "B1u (∥ c)", "relative_intensity": 57, "raman_active": false, "kinetic_energy": "O 90%", "motion": "stretches Ga–O"}, {"frequency_cm-1": 606, "symmetry": "Ag", "relative_intensity": null, "raman_active": true, "kinetic_energy": "O 96%", "motion": "stretches Ga–O"}, {"frequency_cm-1": 621, "symmetry": "B2u (∥ b)", "relative_intensity": 44, "raman_active": false, "kinetic_energy": "O 90%", "motion": "stretches Ga–O"}, {"frequency_cm-1": 636, "symmetry": "B3g", "relative_intensity": null, "raman_active": true, "kinetic_energy": "O 95%", "motion": "stretches Ga–O"}, {"frequency_cm-1": 705, "symmetry": "B1u (∥ c)", "relative_intensity": 1, "raman_active": false, "kinetic_energy": "O 99%", "motion": "stretches Ga–O"}, {"frequency_cm-1": 727, "symmetry": "Ag", "relative_intensity": null, "raman_active": true, "kinetic_energy": "O 100%", "motion": "stretches Ga–O"}]}, "structure": {"cell": {"a": 5.79, "b": 5.909, "c": 8.256}, "sites": [["Ni", "4c", 0.25, 0.25, 0.25], ["Ga", "4a", 0, 0, 0], ["Ga", "4e", 0, 0.25, 0.6328], ["O", "8h", 0, 0.0066, 0.2369], ["O", "8i", 0.2352, 0.25, 0.0005]], "relaxed_in": "r²SCAN+U (U = 2.4 eV on Ni)", "starting_structure": "a calculated one from the Materials Project"}, "ground_state": {"method": "r²SCAN+U", "program": "dft", "energy_above_hull_meV_per_atom": 6, "magnetic_order": "antiferromagnetic"}, "notes_on_the_results": {"notes": ["The second strongest line, at 390 cm⁻¹, is 100% as strong as the strongest, so a small error could make them change places.", "The Born charges, as means over directions and each element's atoms, are 1.94 for Ni, 3.14 for Ga and −2.06 for O. A line's dipole needn't follow from the mean Born charges, since their principal values run from −2.59 to −1.71 for O.", "The remaining notes are on the crystal's structure and ground state.", "The crystal lies 6 meV per atom above another structure of this formula, one from OQMD in space group P4_122."]}, "run_times": {"this_property": ["r²SCAN+U finite-difference Γ-point phonons with their ground state (28 atoms, 72 k-points, spin-polarised): 26 min on 16 vCPUs (AMD EPYC).", "r²SCAN+U single point with Berry-phase polarisation, 16 runs (28 atoms, 100 k-points, spin-polarised): 1.7 to 4.4 min each on 16 vCPUs (AMD EPYC), summing to 47 min.", "HSE06 single point (28 atoms, 3×3×3 k-mesh, spin-polarised): 37 s on 16 vCPUs (AMD EPYC).", "HSE06 DFPT permittivity and Born charges with their ground state (28 atoms, 3×3×3 k-mesh, 144-point k-mesh for the field's response in a reduced basis, 2×2×2 k-mesh for the exact exchange in that response, spin-polarised): 1.9 h on 32 vCPUs (AMD EPYC).", "Together these used 81 vCPU-hours."]}}